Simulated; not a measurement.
{"formula": "CoNi5Zn4", "space_group": "P4/mmm", "property": "electric field gradients and quadrupole couplings", "method": {"name": "r²SCAN", "program": "our DFT code", "known_error": "In our tests on 74 crystals, none a known magnet or with a U, 83 quadrupole couplings lay typically 10% from the measured ones, but small ones can be far off, and in four salts with nearly degenerate d orbitals Fe's Mössbauer splittings were mostly 1.6 to 3 times too large."}, "notes": ["The gradients are for atoms at rest. Vzz is the tensor's principal value of largest size. A coupling is the size of eQVzz/h, for the isotope's tabulated quadrupole moment Q (Stone, IAEA, INDC(NDS)-0833, 2021). A site's number counts its element's sites in the structure's order.", "The gradients are those of the magnetic state, whose order, uneven filling of the orbitals or slight distortion can give a site a gradient or an asymmetry that the structure's symmetry forbids. Where it makes a site's atoms differ, the largest is given. An NQR line leaves out the hyperfine field of that order, which would split it.", "The remaining notes are on the crystal's structure and ground state.", "r²SCAN puts the magnetic metals Cr, Fe and Co too low in energy beside many of their compounds, so one that has been made can seem unstable, most of all where that element is among its competing phases.", "r²SCAN can give a metal moments that are too large, or that the real one lacks, and can choose the wrong order."], "caution": "Some of these results are doubtful; see the notes after them.", "structure": {"cell": {"a": 2.618, "c": 16.633}, "sites": [["Co", "1a", 0, 0, 0], ["Ni", "1d", 0.5, 0.5, 0.5], ["Ni", "2h", 0.5, 0.5, 0.0958], ["Ni", "2h", 0.5, 0.5, 0.2995], ["Zn", "2g", 0, 0, 0.1991], ["Zn", "2g", 0, 0, 0.3998]], "relaxed_in": "r²SCAN", "starting_structure": "a calculated one from the Alexandria database"}, "values": {"sites": {"Co": {"Vzz_1e21_V_per_m2": 3.95, "asymmetry": 0.0, "Vzz_axis": "along c", "isotope": "59Co", "quadrupole_coupling_size_MHz": 40.1, "highest_NQR_line_MHz": 8.59}, "Ni1": {"Vzz_1e21_V_per_m2": 3.35, "asymmetry": 0.0, "isotope": "61Ni", "quadrupole_coupling_size_MHz": 13.1, "highest_NQR_line_MHz": 6.56}, "Ni2": {"Vzz_1e21_V_per_m2": -0.63, "asymmetry": 0.0, "isotope": "61Ni", "quadrupole_coupling_size_MHz": 2.47, "highest_NQR_line_MHz": 1.24}, "Ni3": {"Vzz_1e21_V_per_m2": 3.13, "asymmetry": 0.0, "isotope": "61Ni", "quadrupole_coupling_size_MHz": 12.3, "highest_NQR_line_MHz": 6.13}, "Zn1": {"Vzz_1e21_V_per_m2": -1.76, "asymmetry": 0.0, "isotope": "67Zn", "quadrupole_coupling_size_MHz": 5.2, "highest_NQR_line_MHz": 1.56}, "Zn2": {"Vzz_1e21_V_per_m2": -1.88, "asymmetry": 0.0, "isotope": "67Zn", "quadrupole_coupling_size_MHz": 5.54, "highest_NQR_line_MHz": 1.66}}}, "ground_state": {"method": "r²SCAN", "program": "our DFT code", "energy_above_hull_meV_per_atom": 28, "magnetic_order": "ferromagnetic", "kind_of_order_is_decided_in_this_method": false}, "notes_on_the_results": {"notes": ["By Löwdin's projections, Co's d orbitals hold 7.69 electrons, and dxy + dx²−y² − (dxz + dyz)/2 − dz² is +0.15, with z along the axis of Vzz. These counts move charge from anions to cations, so they compare only between sites with like neighbours, and to about 0.03 electron. A positive imbalance makes Vzz more positive, but uneven p orbitals, which aren't counted, often outweigh it.", "The gradient at Ni1, Ni2 and Ni3 is less sure than the known error says. In our repeats of gradients over 0.3 × 10²¹ V/m² that passed our other checks, our DFT code's and VASP's sizes differed by over a quarter at 17 of 48 sites of Ni and 12 of 44 of Ir, against 4% of all others.", "At Ni1, Ni2, Ni3, Zn1 and Zn2, a coarser mesh of k-points may change the gradient by up to a quarter, or by 0.04 × 10²¹ V/m² where it is small.", "The remaining notes are on the crystal's structure and ground state.", "The magnetic order is undecided, since the lowest states are too close to rank with confidence."]}, "run_times": {"this_property": ["Our DFT code, r²SCAN single point with electric field gradients, 2 runs (10 atoms, spin-polarised): 64 s (1,734 k-points) and 1.7 min (3,456 k-points) on 16 vCPUs (AMD EPYC).", "Our DFT code, r²SCAN single point (10 atoms, 784 k-points, spin-polarised): 2.9 min on 4 vCPUs (AMD EPYC).", "Together these used 55 vCPU-minutes."]}}